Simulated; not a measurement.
{"formula": "Ba2CdNpS5", "space_group": "Cmc2_1", "property": "magnetic ground state among collinear orders", "method": {"name": "r²SCAN+rVV10", "program": "dft", "known_error": "On compounds of Ce, Yb and the actinides in our tests, it told rightly whether a magnet has a net moment or is an antiferromagnet in 29 of 41, and gave moments to 30 of 43 that have no magnetic order."}, "notes": ["The moments are spins alone, and a site's is that within a sphere whose radius is about 0.4 of its atom's shortest bond.", "A label such as S1 counts that element's sites, in the structure's order.", "The values with spin–orbit coupling rest on a further run, with no atom moved and the spins started along c. All the others leave it out. A small change in an actinide's spin doesn't show that the coupling matters little.", "A partly filled 5f shell has several states in r²SCAN, and a calculation can end in one that is up to 0.1 eV per atom above the lowest, with another gap and another ranking of the magnetic orders.", "The moments on neptunium are the spins alone, without the orbital moment, which opposes the spin and is usually as large or larger. The real moments on neptunium, and their order, may be quite different, or they may vanish.", "r²SCAN puts the filled 5f levels of neptunium too high and the empty ones too low, so the real gap may be much wider than r²SCAN's.", "With spin–orbit coupling a gap in r²SCAN+rVV10 is usually too narrow, so it needn't be nearer the real one than the gap without."], "caution": "Some of these results are doubtful; see the notes after them.", "values": {"magnetic_order": "ferromagnetic", "kind_of_order_is_decided_in_this_method": false, "net_moment_μB_per_formula_unit": 3.0, "magnetisation_T": 0.15, "site_moments_μB": {"Np": 2.92, "S1": -0.04, "S2": -0.05, "S3": -0.05, "S4": -0.05}, "with_spin_orbit": {"sizes_of_spin_moments_μB": {"Np": 2.76}, "net_spin_moment_μB_per_formula_unit": 2.86}, "without_it_on_the_same_k_points": {"sizes_of_spin_moments_μB": {"Np": 2.92}, "net_spin_moment_μB_per_formula_unit": 3.0}, "list_of_orders": [{"order": "parallel spins", "energy_meV_per_magnetic_atom": 0}, {"order": "spins opposed in none of the Np–Np pairs at 4.18 Å, half at 6.93 Å and none at 9.15 Å", "energy_meV_per_magnetic_atom": 0.0}, {"order": "spins opposed in none of the Np–Np pairs at 4.18 Å, all at 6.93 Å and none at 9.15 Å", "energy_meV_per_magnetic_atom": 0.0}, {"order": "spins opposed in none of the Np–Np pairs at 4.18 Å, none at 6.93 Å and all at 9.15 Å", "energy_meV_per_magnetic_atom": 0.1}, {"order": "spins opposed in all of the Np–Np pairs at 4.18 Å, half at 6.93 Å and half at 9.15 Å", "energy_meV_per_magnetic_atom": 5.0}]}, "structure": {"cell": {"a": 4.178, "b": 17.809, "c": 12.864}, "sites": [["Ba", "4a", 0, 0.109, 0], ["Ba", "4a", 0, 0.1285, 0.376], ["Cd", "4a", 0, 0.457, 0.2366], ["Np", "4a", 0, 0.2076, 0.6721], ["S", "4a", 0, 0.0579, 0.6299], ["S", "4a", 0, 0.2862, 0.035], ["S", "4a", 0, 0.3076, 0.3117], ["S", "4a", 0, 0.3549, 0.6844], ["S", "4a", 0, 0.4955, 0.9144]], "relaxed_in": "r²SCAN+rVV10", "starting_structure": "a calculated one from the Alexandria database"}, "ground_state": {"method": "r²SCAN+rVV10", "program": "dft", "energy_above_hull_meV_per_atom": 0}, "notes_on_the_results": {"notes": ["By their coarse meshes of k-points, the list's energies can be several meV off.", "The magnetic order is undecided, since the lowest states are too close to rank with confidence. One of them has opposed spins and no net moment, and the values are for another.", "This is the lowest state found from nine collinear starts. The list's distances and energies, per Np, are from rougher runs with fewer k-points, on the structure relaxed from parallel spins. With the full k-points, and relaxed only where that promised a gain, the best other state (spins opposed in none of the pairs at 4.18 Å, all at 6.93 Å and none at 9.15 Å) lies within 0.1 meV per Np of it. The gap depends on the order: in r²SCAN+rVV10 and on the same k-points, another state, with opposed spins and no net moment, has a gap that is 0.08 eV wider. In the rougher runs, an opposed order at +0.9 meV per Np has a gap in r²SCAN+rVV10 that is 0.17 eV wider than parallel spins'. The list leaves out further states, from +0.2 up."]}}